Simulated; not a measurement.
{"formula": "Sc4GaSiC2", "space_group": "P-6m2", "property": "electric field gradients and quadrupole couplings", "method": {"name": "r²SCAN", "program": "dft", "known_error": "In our tests on 74 crystals, 83 quadrupole couplings of various elements lay typically 10% from the measured ones, and within 25% four times in five, though small ones can be far off."}, "notes": ["The gradients are for atoms at rest. Vzz is the tensor's principal value of largest size. A coupling is the size of eQVzz/h, for the isotope's tabulated quadrupole moment Q (Stone, IAEA, INDC(NDS)-0833, 2021). A site's number counts its element's sites in the structure's order."], "caution": "Some of these results are doubtful; see the notes after them.", "values": {"sites": {"Sc1": {"Vzz_1e21_V_per_m2": 0.59, "asymmetry": 0.0, "isotope": "45Sc", "quadrupole_coupling_size_MHz": 3.14, "highest_NQR_line_MHz": 0.672}, "Sc2": {"Vzz_1e21_V_per_m2": 0.83, "asymmetry": 0.0, "isotope": "45Sc", "quadrupole_coupling_size_MHz": 4.44, "highest_NQR_line_MHz": 0.951}, "Ga": {"Vzz_1e21_V_per_m2": -20.5, "asymmetry": 0.0, "Vzz_axis": "along c", "isotope": "69Ga", "quadrupole_coupling_size_MHz": 84.6, "highest_NQR_line_MHz": 42.3}, "Si": {"Vzz_1e21_V_per_m2": -11.0, "asymmetry": 0.0}, "C": {"Vzz_1e21_V_per_m2": 0.51, "asymmetry": 0.0}}}, "structure": {"cell": {"a": 3.296, "c": 14.293}, "sites": [["Sc", "2g", 0, 0, 0.3423], ["Sc", "2h", "1/3", "2/3", 0.1691], ["Ga", "1a", 0, 0, 0], ["Si", "1d", "1/3", "2/3", 0.5], ["C", "2i", "2/3", "1/3", 0.256]], "relaxed_in": "r²SCAN", "starting_structure": "a calculated one from the Open Quantum Materials Database"}, "ground_state": {"method": "r²SCAN", "program": "dft", "energy_above_hull_meV_per_atom": 94, "magnetic_order": "none"}, "notes_on_the_results": {"notes": ["By Löwdin's projections, Ga's p orbital along the axis of Vzz holds 1.19 electrons, and the two across it 0.58 each on average. These counts move charge from anions to cations, so they compare only between sites with like neighbours, and to about 0.03 electron. In our tests such counts followed large changes of a gradient, but not always those of about 10%.", "At Sc1, Sc2, Si and C, a coarser mesh of k-points may change the gradient by up to a quarter, or by 0.04 × 10²¹ V/m² where it is small."]}, "run_times": {"this_property": ["r²SCAN single point with electric field gradients (8 atoms, 3,750 k-points): 10 s on 16 vCPUs (AMD EPYC).", "r²SCAN single point with electric field gradients (8 atoms, 1,805 k-points): 17 s on 4 vCPUs (AMD EPYC).", "r²SCAN single point (8 atoms, 900 k-points): 35 s on 4 vCPUs (Intel Xeon).", "Together these used 6.1 vCPU-minutes."]}}